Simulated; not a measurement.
{"formula": "Nb2Ir2InSb", "space_group": "I-42d", "property": "surface energy and band edges", "of": {"face": "(1 0 1)", "terminations": ["Ir, with NbSb at 0.70 Å beneath it as cut", "NbSb, with Ir at 0.63 Å beneath it as cut"]}, "method": {"name": "r²SCAN on a slab, with HSE06 for the band edges that are marked so", "program": "dft", "known_error": "In our tests on ten faces, ionisation energies were on average 0.4 eV off in HSE06 and 0.8 in r²SCAN, and up to 1.1 and 1.7 too low (MgO), and seven faces' affinities 0.3 and 0.4 eV off on average, and up to 0.9 and 1.2; the surface energy is untested."}, "notes": ["The band edges given are the crystal's own.", "The surface stress is rough: in our test on one face of a metal, it went from 0.8 to 1.9 N/m with the mesh and the thickness.", "The cut breaks 9.3 Nb–Ir (2.68 to 2.69 Å), 9.3 Nb–Sb (3.10 to 3.15 Å), 7.0 Ir–Sb (2.65 Å), 4.7 Nb–In (3.10 Å) and 2.3 Ir–In (2.72 Å) bonds per nm², for the two new faces together.", "The slab's two sides differ, so its energy and stress are their means, and any pair of numbers is in the order of the terminations.", "The slab is bare and stoichiometric. A learned potential (PET-OMat) chose its cut and starting positions, from which r²SCAN relaxed it, with its middle held. A reconstruction may have been missed.", "The values leave out spin–orbit coupling.", "The remaining notes are on the crystal's structure and ground state.", "In an intermetallic compound, boride, carbide or silicide of a transition metal, the gap in r²SCAN can be too wide as well as too narrow."], "caution": "Some of these results are doubtful; see the notes after them.", "values": {"mean_surface_energy_J_per_m2": 2.29, "ionisation_energy_eV": [4.39, 4.35], "electron_affinity_eV": [3.85, 3.81], "ionisation_energy_hse06_eV": [4.55, 4.46], "electron_affinity_hse06_eV": [3.59, 3.49], "work_function_eV": [4.2, 4.16], "mean_tensile_surface_stress_averaged_over_directions_N_per_m": 2.2, "outer_atoms_move_out_from_slab_middle_A": [{"Ir": -0.21}, {"Nb": -0.24, "Sb": 0.09}]}, "structure": {"cell": {"a": 6.198, "c": 12.418}, "sites": [["Nb", "8c", 0, 0, 0.2465], ["Ir", "8d", 0.2589, 0.25, 0.125], ["In", "4a", 0, 0, 0], ["Sb", "4b", 0, 0, 0.5]], "relaxed_in": "r²SCAN", "starting_structure": "a calculated one from the Open Quantum Materials Database", "slab": {"atoms": 36, "thickness_A": 16.6, "surface_cell": {"a": 6.2, "b": 7.6, "gamma": 114.1}}}, "ground_state": {"method": "r²SCAN", "program": "dft", "energy_above_hull_meV_per_atom": 0, "magnetic_order": "none"}, "notes_on_the_results": {"notes": ["The slab has no gap, because its faces have states of their own or charge passes between them. Moments or a larger reconstruction could open a gap and lower the energy.", "The band edges in HSE06 rest on its gap for the crystal, of 0.97 eV. In our tests on eight semiconductors of Ru or Ir, HSE06's gaps were 0.3 eV wider than measured on average, and r²SCAN's were the nearer in six.", "HSE06 was run on a mesh that is coarse for a slab with no gap, so its band edges are less sure.", "Another cut of this face gives 2.29 J/m²."]}, "run_times": {"this_property": ["The learned potential PET-OMat, first guess at the structure, which DFT may not use (12 atoms): 10 s on 4 vCPUs (AMD EPYC).", "The learned potential PET-OMat, screening and relaxations of candidate slabs, 4 runs (at most 128 atoms): from 36 s (1 face) to 6.5 min (12 faces) on 16 vCPUs, summing to 8.9 min.", "r²SCAN single point, 25 runs: from 13 s (24 atoms, 12 k-points, cell with vacuum) to 3.4 min (60 atoms, 64 k-points, cell with vacuum) on 16 vCPUs (AMD EPYC), summing to 34 min.", "r²SCAN single point, 5 runs: from 27 s (12 atoms, 128 k-points) to 68 s (12 atoms, 160 k-points) on 4 vCPUs (AMD EPYC), summing to 3.7 min.", "r²SCAN relaxation in a fixed cell, 15 runs (cell with vacuum): from 29 s (24 atoms, 16 k-points, 5 steps) to 3.2 min (72 atoms, 18 k-points, 6 steps) on 16 vCPUs, summing to 20 min.", "HSE06 single point with band energies (12 atoms, 75 k-points, bands at 4 k-points): 1.8 min on 16 vCPUs (AMD EPYC).", "r²SCAN single point with band energies (12 atoms, 75 k-points, bands at 1 k-point): 15 s on 4 vCPUs (AMD EPYC).", "r²SCAN single point with band energies (72 atoms, 36 k-points, bands at 14 k-points, cell with vacuum): 4.8 min on 16 vCPUs (AMD EPYC).", "HSE06 single point, 5 runs (cell with vacuum): from 2.0 min (24 atoms, 16 k-points) to 8.5 min (48 atoms, 8 k-points) on 16 vCPUs (AMD EPYC), summing to 18 min.", "Together these used 24 vCPU-hours.", "These runs were for 6 cuts of its faces together."]}}